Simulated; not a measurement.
{"material": "amorphous SiO₂/largely crystalline HfO₂ with an oxide layer of 75% Ce and 25% V", "family": "dipole layers between amorphous silica and largely crystalline hafnia", "design": {"dopant": "V", "codopant": "Ce", "share": 75}, "added_cations_1e14_per_cm2": {"Ce": 5.44, "V": 1.81}, "method": "Learned potentials made this structure. NEP89 quenched the two films, and PET-MAD relaxed them, and then, with every mass set to 25 u, melted the middle of the stack at 5000 K, held it at 3200 K for 4.5 ps, cooled it to 1400 K in 9 ps and then to 100 K, and relaxed it. r²SCAN at 500 eV (PAW, Γ point, dipole correction) then relaxed it for up to 12 steps, towards 0.12 eV/Å. Atoms tagged 0 stayed where the potentials put them, and those tagged 2 moved as one body. The undoped stacks' and crystalline oxides' values were calculated beforehand in the DFT code, with the same PAW files. A threshold shift is the vacuum step of a blank, which is the same stack with a layer of HfO₂, less this stack's.", "check_against_measurements": "This method missed its check: for six elements, differences between mean shifts were 0.32 V off, where 0.25 was allowed and predicting no change gives 0.44. That supports a large change's direction, and not its size. The other quantities are unchecked. No measured shift was compared for Ce. No measured shift was compared for V.", "limits": "There is no silicon channel, gate metal or fixed charge, and the layer was put at the interface by hand. The potentials have no explicit long-range electrostatics. PET-MAD's energies favour large dipoles more than r²SCAN's do, so it probably exaggerates differences between layers. The slab's free faces can set its gap. The melt's height is fixed by an assumed volume for each oxide, which the added thickness mostly repeats.", "note": "This is one small glass. Its step scatters from glass to glass by 0.6 to 1.2 V, depending on the layer, so only the mean of many is a prediction. A state's shares are as the DFT code divides it among the atoms, and another division would give other shares.", "zero_of_the_shifts": "The blank only adds HfO₂ to HfO₂, which should shift nothing, yet its vacuum step lies 0.26 ± 0.05 V from that of the stack with no layer, for an unknown cause. So the zero of these shifts is unsure by about that much, and those from the blank were mostly more negative than the measured ones.", "threshold_shift_of_all_cells_V": {"mean": -0.461, "standard_error": 0.061, "cells": 122, "mean_from_the_stack_with_no_layer": -0.198}, "r2SCAN": {"vacuum_step_hafnia_less_silica_eV": -0.497, "slab_gap_eV": 1.352, "highest_filled_state_shares": {"O": 0.95, "Si": 0.0, "Hf": 0.04, "V": 0.0, "Ce": 0.0}, "lowest_empty_state_shares": {"O": 0.03, "Si": 0.0, "Hf": 0.0, "V": 0.0, "Ce": 0.97}, "threshold_shift_V": -0.277, "largest_force_left_eV_per_angstrom": 0.123, "dopants": {"Ce": {"effective_coordination_number": 4.88, "oxygen_bond_angstrom": 2.207, "share_of_its_oxygens_on_Si": 0.27, "share_of_its_oxygens_on_Hf": 0.63}, "V": {"effective_coordination_number": 3.85, "oxygen_bond_angstrom": 1.722, "share_of_its_oxygens_on_Si": 0.12, "share_of_its_oxygens_on_Hf": 0.5}}, "Si_O_Si_bridges": 43, "oxygens_on_one_Si": 10, "O_O_bonds": 0}, "structure_from_the_learned_potentials": {"cell_angstrom": [10.5, 10.5, 30.0], "elements": "O O O O O O Si O O O O Si O Si O O O O O O Si Si O O O Si O O Si Si O O Si O O O Si Si O O O Si O Si O Si O O O O O Si Si Si O O Si Si O Si O Si O Si O O O Si O O O Si O O O Hf O O O Hf Hf Hf O O O Hf Hf O O O O O O O O O O O Hf O O Hf O Hf O Hf O O Hf Hf O O Hf O O Hf Hf Hf O O O O O Hf Hf Hf O O O O O O Hf O O O Hf Hf O O Hf Hf O O O O V Ce O O Ce O O Ce O O O Ce Ce V O O O O O O Ce O O", "tags": "1000110101101101010001000110101111010011010010111001100011011011001000101211222212112122121222211111122121122121211221122221211112122112111222121111111111111111111111111", "positions_angstrom": [[0.428, 4.413, 13.62], [0.661, 9.747, 8.404], [6.392, 0.08, 6.14], [7.056, 6.276, 8.029], [6.366, 3.439, 12.473], [6.817, 4.515, 10.174], [3.548, 4.322, 8.651], [9.242, 1.167, 11.99], [1.014, 5.761, 5.782], [0.888, 10.479, 10.834], [4.558, 0.092, 13.847], [2.032, 4.522, 6.08], [9.567, 2.653, 15.25], [6.388, 9.512, 10.132], [0.21, 8.219, 6.286], [8.642, 2.102, 9.679], [8.786, 9.761, 7.129], [3.337, 5.043, 10.071], [6.623, 9.384, 8.554], [3.448, 2.837, 9.299], [7.683, 5.137, 8.96], [3.581, 10.448, 10.789], [4.848, 4.446, 7.682], [6.923, 8.059, 6.204], [3.56, 4.6, 5.429], [10.297, 6.404, 9.806], [4.612, 5.282, 17.048], [0.083, 6.417, 8.193], [0.091, 9.462, 9.878], [8.781, 2.547, 8.154], [6.937, 8.243, 10.959], [0.259, 4.804, 16.33], [0.239, 0.522, 12.256], [1.217, 1.721, 12.648], [0.452, 0.403, 6.026], [8.699, 4.588, 12.229], [10.4, 6.648, 6.583], [6.131, 1.59, 6.707], [0.427, 5.373, 11.016], [5.237, 8.172, 13.155], [1.228, 3.154, 5.632], [10.106, 5.318, 12.508], [7.602, 1.926, 7.266], [0.953, 1.858, 6.593], [0.176, 7.904, 10.287], [5.069, 4.354, 6.075], [8.743, 6.028, 9.869], [4.841, 9.519, 10.412], [3.879, 1.408, 11.466], [2.431, 1.623, 7.202], [10.278, 2.245, 7.647], [8.456, 0.828, 10.645], [3.908, 9.177, 13.346], [3.51, 1.493, 8.394], [5.62, 2.829, 5.755], [5.017, 1.381, 7.86], [6.656, 7.716, 12.465], [7.126, 4.68, 11.803], [8.871, 6.285, 6.096], [0.343, 3.686, 15.172], [9.05, 9.966, 9.963], [7.275, 6.494, 6.438], [6.613, 6.102, 12.399], [9.533, 8.304, 13.559], [2.263, 4.556, 7.692], [8.531, 4.134, 8.022], [6.898, 0.438, 10.795], [10.399, 9.663, 6.959], [6.222, 5.468, 5.683], [3.064, 0.186, 9.203], [9.998, 6.869, 12.928], [7.186, 9.444, 7.019], [0.661, 7.528, 17.296], [4.066, 10.267, 24.559], [4.045, 9.204, 20.675], [9.331, 8.105, 20.475], [9.302, 2.621, 22.558], [7.562, 7.827, 24.514], [7.568, 10.27, 24.562], [5.813, 3.868, 24.142], [5.826, 2.817, 20.463], [7.564, 1.21, 23.036], [5.896, 6.7, 18.888], [7.505, 1.512, 20.822], [4.063, 2.574, 24.509], [0.555, 0.188, 19.203], [4.068, 6.455, 23.036], [9.315, 0.091, 22.748], [0.567, 9.277, 20.679], [4.062, 5.018, 24.567], [4.061, 8.001, 17.004], [2.308, 2.614, 22.556], [0.568, 5.014, 24.571], [9.31, 7.868, 22.556], [5.817, 0.092, 22.744], [9.066, 6.899, 18.783], [7.548, 4.017, 20.753], [3.018, 9.474, 11.995], [2.322, 2.874, 20.406], [7.528, 9.225, 20.576], [0.678, 4.005, 20.28], [5.817, 9.12, 24.134], [5.811, 2.618, 22.553], [2.934, 2.373, 16.97], [7.563, 5.019, 24.571], [9.397, 2.939, 20.391], [7.558, 8.009, 16.759], [0.558, 2.572, 24.512], [9.312, 3.869, 24.146], [5.796, 8.152, 20.416], [5.816, 5.339, 22.752], [5.55, 1.558, 18.903], [7.565, 6.458, 23.041], [2.31, 9.406, 18.882], [4.137, 6.688, 20.87], [2.318, 9.116, 24.134], [0.569, 6.452, 23.039], [9.497, 8.631, 16.985], [9.457, 1.544, 18.96], [2.324, 7.864, 22.549], [7.557, 2.576, 24.514], [4.072, 7.825, 24.507], [9.316, 5.342, 22.759], [2.268, 7.996, 20.441], [4.064, 1.206, 23.034], [4.115, 5.448, 19.132], [7.593, 6.717, 20.942], [0.508, 6.777, 20.846], [4.718, 2.881, 15.986], [0.573, 7.823, 24.506], [7.166, 1.474, 14.522], [2.316, 5.336, 22.749], [9.316, 9.121, 24.139], [8.412, 0.15, 16.582], [6.789, 4.95, 15.926], [0.566, 10.263, 24.565], [7.61, 5.477, 19.356], [4.025, 0.127, 19.176], [6.038, 4.146, 18.698], [2.313, 0.088, 22.745], [0.564, 1.204, 23.039], [2.314, 3.868, 24.142], [4.107, 4.009, 20.574], [5.817, 7.867, 22.549], [9.904, 8.337, 15.097], [5.692, 9.481, 18.759], [5.819, 3.983, 16.823], [5.183, 2.019, 13.442], [3.589, 3.605, 13.092], [2.937, 8.594, 14.475], [0.483, 5.537, 18.366], [3.523, 0.456, 17.034], [0.619, 1.515, 20.909], [2.242, 9.046, 16.494], [4.003, 1.439, 20.878], [9.353, 9.472, 18.882], [2.212, 1.527, 18.86], [7.488, 0.324, 18.884], [2.455, 3.358, 11.574], [8.172, 1.692, 15.821], [9.135, 4.289, 18.791], [2.763, 3.904, 18.387], [7.894, 8.302, 13.362], [2.452, 6.542, 18.986], [0.535, 10.209, 17.098], [7.265, 2.535, 16.99], [5.775, 7.238, 16.399], [10.334, 9.605, 12.981], [1.668, 2.787, 15.553]]}, "structure_after_r2SCAN": {"cell_angstrom": [10.5, 10.5, 30.0], "elements": "O O O O O O Si O O O O Si O Si O O O O O O Si Si O O O Si O O Si Si O O Si O O O Si Si O O O Si O Si O Si O O O O O Si Si Si O O Si Si O Si O Si O Si O O O Si O O O Si O O O Hf O O O Hf Hf Hf O O O Hf Hf O O O O O O O O O O O Hf O O Hf O Hf O Hf O O Hf Hf O O Hf O O Hf Hf Hf O O O O O Hf Hf Hf O O O O O O Hf O O O Hf Hf O O Hf Hf O O O O V Ce O O Ce O O Ce O O O Ce Ce V O O O O O O Ce O O", "tags": "1000110101101101010001000110101111010011010010111001100011011011001000101211222212112122121222211111122121122121211221122221211112122112111222121111111111111111111111111", "positions_angstrom": [[0.48, 4.386, 13.442], [0.661, 9.747, 8.404], [6.392, 0.08, 6.14], [7.056, 6.276, 8.029], [6.356, 3.444, 12.426], [6.808, 4.504, 10.15], [3.548, 4.322, 8.651], [9.302, 1.138, 11.987], [1.014, 5.761, 5.782], [0.948, 10.484, 10.816], [4.66, 0.07, 13.808], [2.032, 4.522, 6.08], [9.508, 2.708, 15.046], [6.389, 9.522, 10.123], [0.21, 8.219, 6.286], [8.667, 2.096, 9.683], [8.786, 9.761, 7.129], [3.323, 5.053, 10.06], [6.623, 9.384, 8.554], [3.448, 2.837, 9.299], [7.683, 5.137, 8.96], [3.563, 10.457, 10.805], [4.848, 4.446, 7.682], [6.923, 8.059, 6.204], [3.56, 4.6, 5.429], [10.291, 6.419, 9.783], [4.382, 5.497, 16.699], [0.083, 6.417, 8.193], [0.122, 9.462, 9.88], [8.781, 2.547, 8.154], [6.943, 8.201, 10.845], [0.166, 4.906, 16.084], [0.303, 0.513, 12.25], [1.27, 1.697, 12.67], [0.452, 0.403, 6.026], [8.724, 4.547, 12.151], [10.4, 6.648, 6.583], [6.131, 1.59, 6.707], [0.437, 5.353, 10.921], [5.368, 8.185, 13.066], [1.228, 3.154, 5.632], [10.12, 5.306, 12.4], [7.602, 1.926, 7.266], [0.953, 1.858, 6.593], [0.194, 7.905, 10.287], [5.069, 4.354, 6.075], [8.734, 6.05, 9.862], [4.849, 9.568, 10.434], [3.828, 1.425, 11.469], [2.431, 1.623, 7.202], [10.278, 2.245, 7.647], [8.489, 0.818, 10.65], [4.043, 9.154, 13.312], [3.51, 1.493, 8.394], [5.62, 2.829, 5.755], [5.017, 1.381, 7.86], [6.755, 7.707, 12.366], [7.143, 4.662, 11.77], [8.871, 6.285, 6.096], [0.285, 3.73, 14.999], [9.087, 9.961, 9.972], [7.275, 6.494, 6.438], [6.691, 6.1, 12.363], [9.6, 8.288, 13.472], [2.263, 4.556, 7.692], [8.531, 4.134, 8.022], [6.936, 0.422, 10.8], [10.399, 9.663, 6.959], [6.222, 5.468, 5.683], [3.064, 0.186, 9.203], [10.05, 6.846, 12.852], [7.186, 9.444, 7.019], [0.445, 7.731, 17.24], [3.836, 10.493, 24.27], [3.825, 9.411, 20.414], [9.087, 8.323, 20.199], [9.072, 2.847, 22.268], [7.332, 8.053, 24.224], [7.338, 10.496, 24.273], [5.583, 4.094, 23.852], [5.597, 3.045, 20.183], [7.335, 1.436, 22.748], [5.676, 6.902, 18.605], [7.278, 1.738, 20.522], [3.833, 2.8, 24.22], [0.324, 0.401, 18.944], [3.838, 6.681, 22.747], [9.085, 0.317, 22.459], [0.318, 9.492, 20.429], [3.832, 5.244, 24.278], [3.699, 8.097, 17.147], [2.078, 2.84, 22.267], [0.338, 5.24, 24.282], [9.08, 8.094, 22.267], [5.587, 0.318, 22.455], [8.775, 7.153, 18.441], [7.302, 4.249, 20.455], [3.053, 9.456, 12.033], [2.13, 3.086, 20.124], [7.292, 9.452, 20.3], [0.472, 4.203, 19.976], [5.588, 9.346, 23.845], [5.581, 2.844, 22.264], [2.862, 2.516, 16.774], [7.333, 5.245, 24.282], [9.167, 3.158, 20.105], [7.238, 8.167, 16.376], [0.328, 2.798, 24.223], [9.082, 4.095, 23.857], [5.571, 8.357, 20.132], [5.587, 5.565, 22.463], [5.284, 1.796, 18.606], [7.335, 6.684, 22.752], [2.06, 9.629, 18.67], [3.925, 6.912, 20.578], [2.089, 9.343, 23.845], [0.339, 6.678, 22.75], [9.168, 8.718, 16.817], [9.234, 1.771, 18.673], [2.094, 8.09, 22.26], [7.328, 2.802, 24.225], [3.842, 8.051, 24.218], [9.086, 5.568, 22.47], [2.019, 8.199, 20.175], [3.835, 1.432, 22.745], [3.892, 5.683, 18.835], [7.375, 6.934, 20.645], [0.239, 6.984, 20.55], [4.617, 3.023, 15.746], [0.343, 8.049, 24.217], [7.115, 1.536, 14.271], [2.086, 5.562, 22.46], [9.086, 9.347, 23.85], [8.232, 0.238, 16.372], [6.672, 5.169, 15.702], [0.336, 10.49, 24.276], [7.373, 5.708, 19.048], [3.806, 0.309, 18.931], [5.842, 4.354, 18.371], [2.083, 0.314, 22.456], [0.334, 1.43, 22.75], [2.084, 4.094, 23.853], [3.916, 4.25, 20.296], [5.588, 8.093, 22.26], [9.899, 8.308, 15.023], [5.483, 9.695, 18.486], [5.633, 4.255, 16.549], [5.109, 2.084, 13.429], [3.576, 3.692, 13.012], [3.31, 8.454, 14.554], [0.28, 5.7, 18.137], [3.33, 0.563, 16.786], [0.397, 1.738, 20.62], [1.964, 9.168, 16.345], [3.774, 1.661, 20.6], [9.121, 9.694, 18.633], [2.011, 1.716, 18.589], [7.251, 0.554, 18.608], [2.412, 3.393, 11.533], [8.076, 1.792, 15.606], [8.915, 4.518, 18.53], [2.619, 4.077, 18.127], [7.999, 8.363, 13.179], [2.181, 6.662, 18.814], [0.312, 10.368, 16.849], [7.14, 2.66, 16.694], [5.317, 7.597, 16.092], [10.466, 9.577, 12.961], [1.6, 2.836, 15.363]]}, "run_times": ["melt and quench of 2 cells with the learned potential PET-MAD, 64 runs (169 atoms): 2,076 to 7,426 s each on 4 vCPUs (AMD EPYC, Intel Xeon).", "r²SCAN relaxation, 126 runs (169 atoms): 527 to 4,284 s each on 16 vCPUs (AMD EPYC, Intel Xeon).", "HSE06 single point, 4 runs (169 atoms): 1,064 to 1,341 s each on 16 vCPUs (AMD EPYC, Intel Xeon).", "r²SCAN relaxation, with no result as it passed its time limit: 21,604 s on 16 vCPUs (Intel Xeon)."]}